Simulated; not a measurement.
{"formula": "CrTa2S6", "space_group": "C2/m", "property": "band gap", "method": {"name": "HSE06, without phonons or spin–orbit coupling", "program": "dft", "known_error": "In our tests HSE06 left no gap in two magnets that are measured to have one of about 1 eV or more."}, "notes": ["The calculation keeps the crystal's symmetry, so it could miss a gap that needs orbitals or charges to order, or atoms to pair.", "The remaining notes are on the crystal's structure and ground state.", "Without a U, r²SCAN+rVV10 can turn an insulating sulfide or selenide with moments into a metal, as r²SCAN did GaV₄S₈ in our tests, though most such metals had no gap in HSE06 either.", "r²SCAN+rVV10 can give a metal moments that are too large, or that the real one lacks, and can choose the wrong order."], "caution": "The crystal's structure or ground state is in some doubt; see the notes after the results.", "structure": {"cell": {"a": 15.433, "b": 3.39, "c": 7.177, "beta": 107.93}, "sites": [["Cr", "2a", 0, 0, 0], ["Ta", "4i", 0.3422, 0, 0.6749], ["S", "4i", 0.1631, 0, 0.0832], ["S", "4i", 0.169, 0, 0.5812], ["S", "4i", 0.5029, 0, 0.7643]], "relaxed_in": "r²SCAN+rVV10", "starting_structure": "a calculated one from the Alexandria database"}, "values": {"band_gap_eV": 0.0}, "ground_state": {"method": "r²SCAN+rVV10", "program": "dft", "energy_above_hull_meV_per_atom": 10, "band_gap_eV": 0.0, "band_gap_with_spin_orbit_eV": 0.0, "magnetic_order": "ferromagnetic", "kind_of_order_is_decided_in_this_method": false}, "notes_on_the_results": {"notes": ["Neither spin has a gap at the Fermi level in HSE06.", "The remaining notes are on the crystal's structure and ground state.", "The magnetic order is undecided, since the lowest states are too close to rank with confidence."]}, "run_times": {"this_property": ["HSE06 single point with band energies, 2 runs (9 atoms, 96 k-points, bands at 12 k-points, spin-polarised): 7.4 to 50 min each on 16 vCPUs (AMD EPYC).", "PBEsol+U single point, 3 runs (9 atoms, 15 k-points, spin-polarised): 3 to 6 s each on 4 vCPUs, summing to 15 s.", "PBEsol+U search for the lowest filling of the orbitals (9 atoms, 15 k-points, spin-polarised, light settings): 60 s on 4 vCPUs (Intel Xeon Platinum 8259CL).", "PBEsol+U single point, 3 runs (9 atoms, 15 k-points, spin-polarised): 4 to 6 s each on 4 vCPUs, summing to 15 s.", "Together these used 16 vCPU-hours."]}}